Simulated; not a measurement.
{"formula": "ErNiAl2", "space_group": "Cmcm", "property": "Bader charges", "method": {"name": "r²SCAN, with Bader's analysis of the density", "program": "our DFT code", "known_error": "In our tests on ten compounds of lanthanides with 4f in the core, our DFT code's charge on the lanthanide was 0.03 to 0.08 e higher than VASP's, and no other element's differed by more."}, "notes": ["A Bader charge is not an oxidation state: in a salt it's usually smaller, and in an alloy it also counts how the atoms share the space.", "Our own script averages the atoms' charges, and gives any maximum of the density on a bond between two like atoms of a non-metal or metalloid to those atoms.", "Electrons between the atoms, as in an electride, count as an atom's unless the density has a maximum there.", "The remaining notes are on the crystal's structure and ground state.", "Er is calculated as trivalent, with its 4f electrons held in the core, so their moment and levels are left out. Its PAW file is pslibrary's, regenerated with an added f projector that was set by agreement with VASP."], "structure": {"cell": {"a": 4.02, "b": 10.051, "c": 6.816}, "sites": [["Er", "4c", 0, 0.0613, 0.25], ["Ni", "4c", 0, 0.7848, 0.25], ["Al", "8f", 0, 0.3428, 0.0546]], "relaxed_in": "r²SCAN", "starting_structure": "a calculated one from the Materials Project"}, "values": {"mean_charges_e": {"Er": 1.48, "Ni": -3.14, "Al": 0.83}, "mean_basin_volumes_Å3": {"Er": 16.4, "Ni": 26.2, "Al": 13.1}}, "ground_state": {"method": "r²SCAN", "program": "our DFT code", "energy_above_hull_meV_per_atom": 0, "magnetic_order_without_4f_moments": "none"}, "run_times": {"this_property": ["Our DFT code, r²SCAN single point with Bader charges (8 atoms, 640 k-points): 40 s on 4 vCPUs (AMD EPYC)."]}}